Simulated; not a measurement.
{"film": "amorphous Ga₂O₃", "defect": "an oxygen vacancy", "series": "Oxygen vacancies in amorphous Ga₂O₃, from site to site", "method": "Plane-wave PAW DFT in our DFT code, at the one k-point (¼, ¼, ¼) and at the film's own fixed lattice. r²SCAN found the structures, with the middle of a smooth cutoff at 330 eV in the searches and then at 540 eV. HSE06, DD-PBE0 and HISS are single points at those structures, at 510 eV. DD-PBE0 has 1/ε∞ = 0.307 of exact exchange, by the film's calculated ε∞, and HISS is a double range-separated hybrid. An even number of electrons was relaxed without spin, and then tested for a lower magnetic state in r²SCAN, but in the hybrids only at saddles with a narrow gap. \"HSE06, relaxed\" is no single point, but has each structure converged again in HSE06. At each charge DFT relaxed starting structures about the site, and for a full shell that stayed there a learned potential proposed more. The lowest form at the site was taken, which needn't be the lowest in the cell. Where hops were searched, it then settled, step by step, into any lower minimum that it reaches with its electrons kept, either over less than 0.2 eV or, if that minimum is no hop away, by a way no higher than its lowest hop. Values are for the settled form unless they say otherwise. A vacancy lies at that O site of the perfect film which is left over when all O are matched to those by the least movement, so it can move while trapped electrons stay on some of the same metals. An ionised one often settles at another site, and its main level then includes that move. Annealing, which wasn't done, would let an ionised one find lower sites and the glass close up further about it, and so raise its levels. A formation energy has the Fermi level at the conduction edge, counts O from ½O₂ and H from ½H₂ at rest, and has Kumagai and Oba's correction for a charge's images. A level (q/q′) is the Fermi level at which those charges tie. Levels are counted from the same method's conduction edge in the perfect cell, with its atoms at rest, so a negative one is in the gap and a positive one in the band. That edge is at Γ, from a 2×2×2 mesh. Electrons that spread over more than a quarter of the atoms are the band's, and give no value. Atoms' shares and charges, lengths and harmonic wavenumbers are r²SCAN's. A free energy adds the ideal gas and three modes for each atom that comes or goes, and no other change in the film's vibrations or edges. To see whether the glass itself had relaxed, each full shell's form was undone, with any missing O put back in the best of up to 25 holes. A form one hop away wasn't, and may include such a gain. It's the end of one of the lowest few hops, and others may end lower. In, Ga and Zn count as bonded to O within 2.65, 2.35 and 2.5 Å, and to H within 2.45, 2.2 and 2.25. A bond to O is broken or made if it passes that by 0.15 Å on both sides. Coordinates are in Å from the O, the vacant site, the H or the middle of two H.", "film's_making": "The film is modelled by 8 cubic, periodic and stoichiometric cells of 180 atoms, with no surface and no hydrogen of their own. A learned potential cooled each from a melt, at 10 K/ps from 1,900 to 700 K, at no pressure. r²SCAN relaxed the cells to zero pressure, though a cube keeps a shear stress of about 1 GPa, and aged them: it put a vacancy (neutral, and +2) or a proton at each O, or a hydride beside each metal atom, relaxed, undid that and relaxed again, and kept any form that was over 0.04 eV lower with no O–O or metal–metal bond. A wider search can still find lower ones. A sputtered or ALD film isn't made so, and its structure may differ.", "known_errors": "At 34 sites r²SCAN's search was repeated with twice the effort and another seed. Of their 60 forms, 49 kept their energy within 0.05 eV. Seven came out lower, by up to 0.4 eV (about 30% of r²SCAN's gap), and four higher, by up to 0.75. Forms in five compositions were relaxed again in cells eight times as large, in r²SCAN at the lower cutoff and with no new search. Some bare vacancies then gave their electrons to the band, and fell by 0.4 to 1.5 eV (30% of r²SCAN's gap or more), so the small cell can hold forms that a film wouldn't. They were all three neutral ones whose filled level lay within 0.3 eV of the conduction edge, three of 13 from there to 0.7, and seven of nine at +1 within 0.6, but none of 13 deeper forms. With electrons kept at the defect, 39 levels moved by 0.05 eV (root mean square; 4% of that gap), and 81 formation energies by 0.06, but 20 others, in which more than five atoms move over 0.5 Å, by 0.18 (15%). At the same structures, 16 r²SCAN levels differed in VASP by 0.04 eV, and 40 formation energies by 0.07 (root mean squares; 3 and 5% of the gap). From each method's conduction edge, 29 levels lay on average 0.57 eV higher in r²SCAN than in the RPA with G₀W₀'s edge, and 0.40 higher in HSE06 (19 and 14% of G₀W₀'s gap). DD-PBE0's and HISS's differed from the RPA's by 2 and 5% of it (root mean squares), though their gaps are 17% wider. Where the ionised vacancy barely stays at its site, how far it settles depends on the search. ", "lab_check": "We found no measured thermodynamic level or formation energy of this defect in an amorphous film, so those and their trends with composition are unchecked. In crystalline ZnO, each method makes the vacancy deep, with no stable +1 charge, as is observed. Its filled level's depth there was 32% (1.0 eV) less than its absorption peak's energy in HSE06, which misses our bar of 0.8 eV, and 9 to 11% less in DD-PBE0 and HISS. With no bar set, 53 neutral vacancies' filled levels in amorphous InGaZnO₄ were compared with the mean optical depths of states in two sorts of transistor, which were put down to vacancies only by comparison with DFT. On average HSE06's were 17 and 31% too shallow, DD-PBE0's 36 and 13% too deep, and HISS's within 15%. HSE06's gap of amorphous InGaZnO₄ is 21% under measured ones, and DD-PBE0's and HISS's are 8 to 9% over.", "cell": {"atoms": "Ga72 O108", "side_Å": 12.91, "film's_density_g/cm³": 5.26}, "site": "cell 6, site 102 (Ga3), an O that was chosen at random, apart from its cell's others", "that_O_in_the_perfect_film": {"its_metals_(and_how_many_O_each_has)": "Ga at 1.84 Å (5 O), Ga at 1.86 Å (5 O), Ga at 1.87 Å (6 O)", "Bader_charge_e": -1.3, "electron's_potential_energy_over_the_mean_at_O_eV": 0.31, "atoms_within_3.5_Å_xyz": "O 0.00 0.00 0.00; Ga 1.21 -1.38 -0.21; Ga 0.78 1.60 -0.54; Ga -0.69 -0.22 1.72; O -0.48 1.18 -2.23; O 2.33 1.12 0.52; O 0.70 -1.58 2.00; O -2.23 0.94 1.12; O 1.73 -0.75 -1.97; O -1.96 -1.78 1.24; O 0.24 1.19 2.69; O -0.08 2.97 0.48; O 0.41 -3.02 -0.22; O -0.91 -1.62 -2.49; Ga -2.26 1.27 -1.76; Ga 0.38 -0.50 -3.29; O -3.13 -0.27 -1.28; O 2.94 -1.62 0.54; Ga 1.99 1.56 2.30; Ga -3.33 -0.69 0.53"}, "cell's_gap_eV": {"r²SCAN": 2.29, "HSE06": 3.44, "DD-PBE0": 4.73, "HISS": 4.48, "HSE06, relaxed": 3.45}, "calculated_static_permittivity_in_the_correction": 11.1, "charges": [{"charge": "+2", "starting_structures": "30", "film's_change": {"furthest_move": "O by 1.06 Å", "move_over_0.5_Å": "4 O and 1 Ga", "bonds_broken": "4 Ga–O", "bonds_made": "4 Ga–O"}, "atoms_within_3.5_Å_xyz": "O 1.44 0.59 0.47; Ga -0.50 -0.14 1.79; Ga 1.48 -1.26 -0.10; O -1.60 0.94 0.66; Ga 0.61 1.86 -0.55; O -0.50 1.31 -1.96; O 0.87 -1.50 1.92; O -1.68 -1.69 1.14; O 1.78 -0.78 -1.92; O 0.52 -2.83 -0.21; O 0.38 1.16 2.82; O -0.86 -1.63 -2.49; Ga -3.03 -0.55 0.54; Ga -2.31 1.37 -1.65; O -0.08 3.19 0.53; Ga 2.20 1.29 2.29; O -3.16 -0.24 -1.30; Ga 0.54 -0.70 -3.35", "formation_energy_eV": {"r²SCAN": 4.25, "HSE06": 4.51, "DD-PBE0": 5.66, "HISS": 5.57, "HSE06, relaxed": 4.58}, "of_which_the_images'_correction_in_r²SCAN_eV": 0.44}, {"charge": "+1", "starting_structures": "3, of which 3 gave electrons to the conduction band", "no_form": "r²SCAN found none here, and the hybrids weren't tried."}, {"charge": "0", "starting_structures": "34, of which 4 gave electrons to the conduction band", "trapped_electrons": {"of_the_highest_filled_level": "Ga with 3 O has 20% (and gains 0.69 e), Ga with 4 O has 11% (and gains 0.31 e), Ga with 5 O has 10% (and gains 0.30 e)", "closest_of_those_metals": "Ga–Ga at 2.62 Å, against 2.95 in the perfect film"}, "film's_change": {"furthest_move": "Ga by 0.31 Å", "bonds_broken": "1 Ga–O"}, "atoms_within_3.5_Å_xyz": "Ga 1.06 -1.13 -0.16; Ga 0.74 1.49 -0.46; Ga -0.61 -0.20 1.63; O -0.53 1.19 -1.96; O -2.08 0.92 0.98; O 2.36 1.18 0.55; O 0.68 -1.57 2.12; O 1.72 -0.75 -1.98; O -1.91 -1.78 1.17; O 0.41 -2.88 -0.20; O 0.27 1.20 2.67; O -0.09 2.96 0.48; O -0.88 -1.61 -2.52; Ga -2.35 1.29 -1.69; O 2.85 -1.55 0.54; Ga -3.31 -0.71 0.50; O -3.17 -0.31 -1.31; Ga 0.48 -0.65 -3.38; Ga 2.04 1.58 2.34", "trapped_electrons'_Kohn–Sham_level_eV": {"r²SCAN": -1.34, "HSE06": -2.06, "DD-PBE0": -3.2, "HISS": -2.72, "HSE06, relaxed": -2.08}, "formation_energy_eV": {"r²SCAN": 4.28, "HSE06": 4.06, "DD-PBE0": 4.16, "HISS": 4.44, "HSE06, relaxed": 4.08}}], "level_(+2/0)_from_the_conduction_edge_eV": {"r²SCAN": 0.02, "HSE06": -0.23, "DD-PBE0": -0.75, "HISS": -0.56, "HSE06, relaxed": -0.25}, "stable_charge_at_the_conduction_edge,_before_any_hop": {"r²SCAN": "+2", "HSE06": "0", "DD-PBE0": "0", "HISS": "0", "HSE06, relaxed": "0"}, "those_methods_agree_on_it": false, "note_on_the_runs": "A run of rough relaxations has up to four, with the time of all and the steps of the longest.", "run_times": ["rough r²SCAN relaxations of a search, in our DFT code, 29 runs (179 to 180 atoms): 62 to 866 s each on 8 vCPUs (AMD EPYC, Intel Xeon).", "relaxations with a learned potential, and not DFT, 2 runs (179 atoms): 7 s each on one shared H100.", "r²SCAN relaxation and single point, in our DFT code, 3 runs (179 to 180 atoms): 236 to 245 s each on 8 vCPUs (AMD EPYC).", "single points in HSE06, DD-PBE0, HISS, with the search for lower states, in our DFT code, 3 runs (179 to 180 atoms): 43 to 54 s each on one H200.", "HSE06 relaxation and single point, in our DFT code, 3 runs (179 to 180 atoms): 24 to 28 s each on one H200.", "the molecule O₂ in each method, in our DFT code (2 atoms): 46 s on one H200.", "r²SCAN force constants by finite differences, in our DFT code (180 atoms): 311 s on 8 vCPUs (AMD EPYC).", "single points in r²SCAN, HSE06, DD-PBE0, HISS, with the search for lower states, in our DFT code (180 atoms): 147 s on one H200.", "single points in HSE06, with the search for lower states, in our DFT code (180 atoms): 38 s on one H200."]}